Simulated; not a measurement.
{"formula": "C16H11Cl3O5", "space_group": "P-1", "property": "effective masses", "method": {"name": "r²SCAN+rVV10 without spin–orbit coupling or phonons, as the bare bands' conductivity masses, averaged over each edge's carriers at 300 K", "program": "The DFT code and BoltzTraP2 26.3.1"}, "notes": ["A carrier's mass is the harmonic mean over directions.", "The distance to the next band is the least at one k-point, among the states within 0.1 eV of the edge.", "A density-of-states mass gives the effective density of states at 300 K, and can lie under the conductivity mass where a band isn't parabolic.", "Values are capped at 50 mₑ. A heavier mass is only rough, and the interpolation's noise can make it far too light.", "Coordinates of k are in the reciprocal axes of the conventional cell."], "caution": "Some of these results are doubtful; see the notes after them.", "values": {"electron_mass_mₑ": 2.9, "electron_masses_by_direction_mₑ": {"at 7° from a": 1.4, "at 8° from b": 3.0, "normal to the ab plane": "over 50"}, "electron_density_of_states_mass_mₑ": 3.3, "effective_density_of_conduction_states_at_300_K_per_cm3": 1.5e+20, "conduction_bottom_at": "zone-boundary point k = (0, 0.5, 0)", "distance_to_the_next_conduction_band_eV": 0.16, "hole_mass_mₑ": 10, "hole_masses_by_direction_mₑ": {"at 2° from a": 4.2, "at 3° from b": 20, "normal to the ab plane": "over 50"}, "hole_density_of_states_mass_mₑ": 7.8, "effective_density_of_valence_states_at_300_K_per_cm3": 5.5e+20, "valence_top_at": "zone-boundary point k = (0.5, 0, 0.5)", "distance_to_the_next_valence_band_eV": 0.07}, "structure": {"cell": {"a": 6.922, "b": 7.966, "c": 14.288, "alpha": 74.59, "beta": 80.69, "gamma": 88.94}, "sites": [["C", "2i", 0.0145, 0.1977, 0.3503], ["C", "2i", 0.0104, 0.7256, 0.4617], ["C", "2i", 0.0222, 0.6898, 0.369], ["C", "2i", 0.0253, 0.1578, 0.261], ["C", "2i", 0.1222, 0.849, 0.889], ["C", "2i", 0.1279, 0.8021, 0.7939], ["C", "2i", 0.1283, 0.2643, 0.6862], ["C", "2i", 0.15, 0.7173, 0.613], ["C", "2i", 0.1577, 0.1917, 0.5033], ["C", "2i", 0.166, 0.6787, 0.5186], ["C", "2i", 0.1742, 0.1467, 0.4082], ["C", "2i", 0.2894, 0.7181, 0.7584], ["C", "2i", 0.2926, 0.184, 0.6497], ["C", "2i", 0.301, 0.6721, 0.67], ["C", "2i", 0.3076, 0.1487, 0.5577], ["C", "2i", 0.4536, 0.6858, 0.138], ["H", "2i", -0.005, 0.062, 0.0994], ["H", "2i", 0.1162, 0.2917, 0.7572], ["H", "2i", 0.1529, 0.0919, 0.235], ["H", "2i", 0.261, 0.9102, 0.8908], ["H", "2i", 0.1013, 0.732, 0.9509], ["H", "2i", 0.2663, 0.5875, 0.3816], ["H", "2i", 0.4111, 0.6876, 0.7987], ["H", "2i", 0.4369, 0.0877, 0.53], ["H", "2i", 0.4597, 0.6485, 0.2161], ["H", "2i", 0.4428, 0.5692, 0.5771], ["H", "2i", 0.4666, 0.927, 0.324], ["O", "2i", 0.1757, 0.6099, 0.3325], ["O", "2i", 0.3157, 0.0656, 0.3806], ["O", "2i", 0.3163, 0.6038, 0.4868], ["O", "2i", 0.4341, 0.142, 0.705], ["O", "2i", 0.4574, 0.5851, 0.6424], ["Cl", "2i", 0.3198, 0.5232, 0.1103], ["Cl", "2i", 0.3016, 0.2939, 0.9264], ["Cl", "2i", 0.3359, 0.8874, 0.1097]], "relaxed_in": "r²SCAN+rVV10", "starting_structure": "a measured one from the Crystallography Open Database"}, "ground_state": {"method": "r²SCAN+rVV10", "program": "dft", "energy_above_hull_meV_per_atom": 233, "magnetic_order": "none"}, "notes_on_the_results": {"notes": ["Electrons, whose edge lies at the zone-boundary point k = (0, 0.5, 0): 1.44 mₑ at 7° from a, 2.95 at 8° from b and 2100 normal to the ab plane, with a harmonic mean of 2.89. Their density-of-states mass, with all bands and valleys, is 3.29 mₑ. At the edge's own wavevector, the next band lies 0.33 eV higher. Among the states within 0.1 eV of the edge, that vertical distance falls to about 0.16 eV.", "Holes, whose edge lies at the zone-boundary point k = (0.5, 0, 0.5): 4.23 mₑ at 2° from a, 19.6 at 3° from b and 2900 normal to the ab plane, with a harmonic mean of 10.4. Their density-of-states mass, with all bands and valleys, is 7.82 mₑ. At the edge's own wavevector, the next band lies 0.23 eV lower. Among the states within 0.1 eV of the edge, that vertical distance falls to about 0.07 eV.", "The remaining notes are on the crystal's structure and ground state.", "In our tests on crystals of molecules, so narrow a gap in r²SCAN+rVV10 was typically 25 to 40% narrower than HSE06's, which may itself be too narrow."], "on_the_method": {"known_error": "We have no test on crystals of molecules or on bands as narrow as its holes', whose masses depend strongly on the functional, and whose real carriers often hop as small polarons."}}, "run_times": {"this_property": ["r²SCAN+rVV10 single point with band energies, 4 runs (70 atoms, 18 k-points): from 35 s (bands at 46 k-points) to 2.4 min (bands at 320 k-points) on 16 vCPUs (Intel Xeon), summing to 7.1 min.", "BoltzTraP2, band interpolation and Boltzmann transport (70 atoms, 6 bands, 304 irreducible k-points): 3 s on 4 vCPUs (AMD EPYC).", "Together these used 1.9 vCPU-hours."]}}